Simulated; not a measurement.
{"formula": "SrMgP3O2N5", "space_group": "P2_1/c", "property": "point defect", "of": {"defect": "N vacancy", "site": ["N", "4e", 0.3243, 0.0239, 0.6971]}, "method": {"name": "DD-RSH-CAM supercell at one k-point, with the atoms held where r²SCAN left them after a search in PBEsol, and corrected for its size", "program": "VASP 6.6.1, with our DFT code for the band gap and the permittivities, and pydefect 0.10.1 for the correction", "known_error": "Seven anion vacancies' levels were 0.2 eV from measured ones on average."}, "notes": ["The remaining notes are on the crystal's structure and ground state.", "The gap in r²SCAN is typically 20 to 30% too narrow, by our tests."], "caution": "Some of these results are doubtful; see the notes after them.", "values": {"host_band_gap_eV": 6.94, "stable_charges": [1, 0, -1, -2, -3], "further_charges_may_be_stable": true, "transition_levels": [{"charges": "+1/0", "above_valence_band_eV": 3.93, "below_conduction_band_eV": 3.01}, {"charges": "0/-1", "above_valence_band_eV": 3.97, "below_conduction_band_eV": 2.97}, {"charges": "-1/-2", "above_valence_band_eV": 6.72, "below_conduction_band_eV": 0.22}, {"charges": "-2/-3", "above_valence_band_eV": 6.72, "below_conduction_band_eV": 0.22}]}, "structure": {"cell": {"a": 6.942, "b": 6.622, "c": 13.954, "beta": 118.42}, "sites": [["Sr", "4e", 0.0188, 0.2457, 0.3935], ["Mg", "4e", 0.4797, 0.0065, 0.115], ["P", "4e", 0.2242, 0.2406, 0.7102], ["P", "4e", 0.2408, 0.7245, 0.9116], ["P", "4e", 0.4366, 0.5172, 0.1195], ["O", "4e", 0.2125, 0.0917, 0.1298], ["O", "4e", 0.2788, 0.55, 0.4502], ["N", "4e", 0.0142, 0.6997, 0.7992], ["N", "4e", 0.2295, 0.5822, 0.0029], ["N", "4e", 0.3243, 0.0239, 0.6971], ["N", "4e", 0.3911, 0.2046, 0.3381], ["N", "4e", 0.4478, 0.6889, 0.8898]], "relaxed_in": "r²SCAN", "starting_structure": "a calculated one from the Materials Project"}, "ground_state": {"method": "r²SCAN", "program": "our DFT code", "energy_above_hull_meV_per_atom": 0, "magnetic_order": "none"}, "notes_on_the_results": {"notes": ["Charges from +3 to −3 were calculated, in a supercell of 96 atoms whose images lie 9.6 Å apart. There, at one mean-value k-point, away from Γ, VASP relaxed 20 defect structures with PBEsol, and then, with r²SCAN, the best at each charge that the defect held. A relaxation stops, often at its first step in the second functional, once it is predicted to gain under 4 meV more in the first or 8 meV in the second, and that gain is counted. One that runs out of steps may have up to 50 meV left. The size correction (after Kumagai and Oba) uses a static permittivity of 9.3 to 10.6 by axis. Of three sites it is on the one that is lowest at a charge of +3, by 0.10 and 0.32 eV in PBEsol. Its other charges were started only there, and on another site its levels may differ. Of the five sites that N has, only three were calculated.", "VASP then ran DD-RSH-CAM on five of the defect's structures and on the perfect cell, with the atoms held. Those are the states that were stable in r²SCAN or might become so, and the hybrid hasn't tested any other charge. The valence-band top is the perfect cell's highest level, moved by r²SCAN's step from its k-point to the true top, and the gap of 6.9 eV is DD-RSH-CAM's by our DFT code. DD-RSH-CAM's share of exact exchange falls from 100% at short range to 28% at long range, which is the inverse of the crystal's electronic permittivity, and is half way between at 0.3 Å.", "As the Fermi level rises through the gap, the defect's charge seems to go from +1 to 0, then −1, then −2, then −3. (+1/0) lies 3.93 eV above the valence-band top and 3.01 eV below the conduction-band bottom. (0/−1) lies 3.97 eV above the valence-band top and 2.97 eV below the conduction-band bottom. (−1/−2) lies 6.72 eV above the valence-band top and 0.22 eV below the conduction-band bottom. (−2/−3) lies 6.72 eV above the valence-band top and 0.22 eV below the conduction-band bottom.", "Counting from the valence-band top, the study from r²SCAN's energies, in HSE06's gap of 5.6 eV, has (+1/0) at 2.95 eV; (0/−1) at 3.15 eV. That puts (+1/0) 2.67 eV and (0/−1) 2.46 eV below HSE06's conduction-band bottom.", "At a charge of +1, its 2 nearest P (at first 1.64 Å away) move about 0.15 Å inwards. At a charge of 0, with one unpaired electron and 68% of the atoms' spin on two P and one N, its 2 nearest P (at first 1.64 Å away) move about 0.05 Å inwards. At a charge of −1, its 2 nearest P (at first 1.64 Å away) move by up to 0.1 Å outwards and 0.1 Å inwards. At a charge of −2, with one unpaired electron and 57% of the atoms' spin on one Sr, one N, one P and one Mg, its 2 nearest P (at first 1.64 Å away) move about 0.05 Å inwards. At a charge of −3, its 2 nearest P (at first 1.64 Å away) move about 0.1 Å inwards.", "That near the conduction-band bottom, and at so high a charge, (−1/−2) and (−2/−3) may not lie in the gap at all, given the error of the correction for the cell's size.", "The study in r²SCAN has these doubts, which the hybrid hasn't tested. With the Fermi level at the valence-band top, O on N's site and a distant vacancy of O together cost 2.2 eV less, so there this vacancy may turn into such a pair. A separate search, for the crystal's doping limits, found this defect lower, with a formation energy at the valence-band top of 15.62 eV at a charge of −3 and 21.29 eV at −4, though perhaps on another site. So a stable charge or a level may be missing or wrong here.", "The charges 0 and −2 are stable by 0.02 eV at most, which is within this method's error, so they may not all be stable. In the study in r²SCAN, the last electron at a charge of −2 and −3 is bound hardly more deeply, if at all, than one that traps itself in the perfect crystal, which gains 0.66 eV with its self-interaction avoided. So it may belong or pass to the host, and those charges may not be stable. In our tests on nine oxides of Zn, Cd or main-group metals, DD-RSH-CAM's gap was always wider than the measured one, by 0.7 eV on average. So this gap may be too wide, and levels may lie nearer one edge or both than is given."]}, "run_times": {"this_property": ["Our DFT code, r²SCAN DFPT permittivity and Born charges with their ground state (48 atoms, 18 k-points, further k-points of its own for the field's response): 35 s on 16 vCPUs (AMD EPYC).", "Our DFT code, RPA@r²SCAN dielectric matrix at one q-point with its ground state (48 atoms, 2 k-points, 2,354 empty bands, 100 eV screening cutoff): 2.7 min on 16 vCPUs (Intel Xeon).", "Our DFT code, DD-RSH-CAM single point (48 atoms, 8 k-points): 3.3 min on 16 vCPUs (Intel Xeon).", "Our DFT code, DD-RSH-CAM's screened stand-in single point with band energies (48 atoms, 8 k-points, bands at 1 k-point): 2.8 min on 16 vCPUs (Intel Xeon).", "Our DFT code, r²SCAN single point (48 atoms, 18 k-points): 12 s on 16 vCPUs (Intel Xeon).", "Our DFT code, HSE06 single point with band energies (48 atoms, 8 k-points, bands at 1 k-point): 92 s on 16 vCPUs (AMD EPYC).", "Our DFT code, r²SCAN single point with band energies (48 atoms, 36 k-points, bands at 4 k-points): 18 s on 16 vCPUs (Intel Xeon).", "Our DFT code, r²SCAN DFPT Γ-point phonons, permittivity and Born charges with their ground state (48 atoms, 18 k-points, further k-points of its own for the field's response): 2.3 min on 16 vCPUs (AMD EPYC).", "pydefect, finite-size charge corrections, 25 runs: 2 to 3 s each on 4 vCPUs, summing to 54 s.", "Its runs, timed or not, include those on the perfect crystal, and the semilocal search for the defect's structures."]}}